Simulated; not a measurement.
{"property": "hyperfine couplings of a paramagnetic defect, as ESR and ENDOR would see them", "host": "α-quartz SiO₂", "formula": "SiO2", "defect": "Ge on a site of Si next to Ge on a site of Si", "symbol": "Ge_Si–Ge_Si", "charge": -1, "spin_S": "1/2", "method": "Every coupling is calculated by DFT, and not measured, in the plane-wave PAW program VASP 6.6.1 (a patched build), with the tensors as in Szász, Hornos, Marsman and Gali (Phys. Rev. B 88, 075202). Each is under its method's name: the screened hybrid HSE06; DD-PBE0, an unscreened hybrid with a share of 1/ε∞ = 0.417 of exact exchange (with ε∞ from r²SCAN in our DFT code); the meta-GGA r²SCAN; or the GGA PBEsol. With less exact exchange a trapped carrier tends to spread further. The cell has 144 sites, on r²SCAN's lattice from our DFT code, with the Γ point alone, a cutoff of 400 eV and the PAW files Ge_d_GW, O and Si_GW. The starting structure and the spin came from an earlier search over sites, shapes and spins, in r²SCAN and HSE06 in our DFT code. HSE06 relaxed it at that spin, aiming at forces under 0.05 eV/Å. Each method was then made self-consistent at that one structure and spin, from HSE06's orbitals. The contact term includes VASP's perturbative term for the core's polarisation at O, which VASP finds with a GGA's potential in every method. It leaves out the frozen core's polarisation at Ge and Si. The calculation is scalar-relativistic, with no spin–orbit coupling, and so has no g shift and no orbital term. It has no vibrations either. Nuclear spins, moments and abundances are from EasySpin's table, after Stone (IAEA INDC(NDS)-0658 and 0650).", "lab_check": "For nuclei other than transition-metal guests' own, the method passed its check against 73 measured couplings of 45 centres: HSE06's median error in a coupling's size was 7%, with 65 within 30%. DD-PBE0's was 7%, r²SCAN's 10% and PBEsol's 19%. HSE06's median error in 16 measured quadrupole couplings' sizes was 8%, and 58 of 71 centres had the point group of their source's model. Signs weren't checked, and many of the measured values were read from abstracts or from others' tables. Another 8 measured centres have no finished calculation.", "known_error": "In tests in HSE06 on a few centres, the largest coupling of the atom with the most spin changed by up to 7% in a cell twice as large (5 centres, in SiC, AlN, Si₃N₄ and HfO₂), by up to 3% with a higher cutoff and finer grids (9 centres), and by under 1% when relaxed further (10). In the first two of those tests, weaker couplings changed by up to 11% and 6%. All of those were at the Γ point. For five more centres in smaller cells of InGaZnO₄, In₂O₃ and ZnO, three of them at a mean-value point, the higher cutoff and finer grids changed none by over 4%. In narrower gaps the spin reaches further, and the errors are larger: for Se⁺ in Si, in PBEsol, 512 sites on a mesh changed the nearest Si's coupling by about 20%, and a weaker one by over a factor of two. Each PAW file was tested on a few small radicals or free ions, against all-electron X2C in PySCF in the same functional, with the coupling's operator by our own code. Each isotope below has VASP's error in a for the worst test with s-like spin, and for the worst with pure p or d spin, whose a comes from polarisation alone, where there was such a test. Those errors are percentages of the all-electron HSE06 value, and a positive one lies on the side away from zero. With p or d spin, much of r²SCAN's and PBEsol's difference from HSE06 in a is this error in the core's treatment, so b and the atoms' spins compare the functionals more fairly. The field gradients weren't tested in that way. Quadrupole couplings of B, Zn, Ga, Ge and In may be somewhat off. Searching 61 defects again, with three times the random moves, found a lower state at 7 of their 183 stable charges (4%).", "definitions": "Couplings are for H = S·A·I, with the state's whole spin S, and include the sign of the isotope's magnetic moment. The isotropic part a is the contact term. The axial part b is half of the dipolar principal value of largest size, so an axial tensor has a + 2b along its axis and a − b across it. At g = 2, 28.0 MHz splits a line by 1 mT. Vzz is the electric field gradient's principal value of largest size, and η is |Vxx − Vyy|/|Vzz|. In the methods other than HSE06, b and Vzz are from the principal values whose axes lie nearest to HSE06's. An atom's spin is the net spin, in electrons, of all the space that is nearer to it than to any other atom, so a vacancy's is shared among its neighbours. The parts by angular momentum are those within its PAW sphere, which misses much of a diffuse orbital and can take in some of a neighbour's. Places are in Å from the defect's middle. They and the axes are in the Cartesian frame of the primitive cell below. A small v is a vacancy.", "notes": ["In the search this charge was never the lowest, at any Fermi level in the gap, so it would be seen only out of equilibrium, as after light or irradiation."], "structure_in_HSE06": {"in_words": "One Ge lies on a 4-fold site of Si, with 4 O at 1.79 to 1.92 Å. One Ge lies on a 4-fold site of Si, with 4 O at 1.72 to 1.75 Å. Those two atoms are 2.87 Å apart.", "atoms_as_element_x_y_z_spin": ["Ge -0.31 1.10 0.86 0.41", "Ge 0.31 -1.10 -0.86 0.02", "O -1.00 -0.05 -0.51 0.25", "O -0.46 -2.56 -1.43 0.00", "O 1.40 -1.69 0.38 0.03", "O 1.38 -0.55 -2.14 0.01", "O -1.04 2.65 0.33 0.02", "O -1.44 0.62 2.18 0.02", "O 1.02 1.83 1.92 0.16"]}, "spin_on_all_atoms_by_element": {"HSE06": {"Ge": 0.43, "O": 0.55, "Si": 0.01}, "DD-PBE0": {"Ge": 0.44, "O": 0.54, "Si": 0.01}, "r²SCAN": {"Ge": 0.42, "O": 0.56, "Si": 0.02}, "PBEsol": {"Ge": 0.4, "O": 0.58, "Si": 0.02}}, "isotopes": {"⁷³Ge": {"I": "9/2", "γ/2π_MHz/T": -1.49, "Q_barn": -0.19, "natural_abundance_percent": 7.73, "tests_on_radicals": {"with s-like spin": {"all_electron_a_in_HSE06_MHz": -209, "VASP's_error_percent": {"HSE06": -3, "r²SCAN": -4, "PBEsol": 0}}, "with pure p spin": {"all_electron_a_in_HSE06_MHz": -60.2, "VASP's_error_percent": {"HSE06": -12, "r²SCAN": -18, "PBEsol": 1}}, "VASP's_error_in_b_in_HSE06_percent": -1}}, "¹⁷O": {"I": "5/2", "γ/2π_MHz/T": -5.774, "Q_barn": -0.0256, "natural_abundance_percent": 0.038, "tests_on_radicals": {"with s-like spin": {"all_electron_a_in_HSE06_MHz": -275, "VASP's_error_percent": {"HSE06": 3, "r²SCAN": 15, "PBEsol": 6}}, "with pure p spin": {"all_electron_a_in_HSE06_MHz": -58.8, "VASP's_error_percent": {"HSE06": 5, "r²SCAN": 69, "PBEsol": 19}}, "VASP's_error_in_b_in_HSE06_percent": 2}}, "²⁹Si": {"I": "1/2", "γ/2π_MHz/T": -8.465, "natural_abundance_percent": 4.6832, "tests_on_radicals": {"with s-like spin": {"all_electron_a_in_HSE06_MHz": -416, "VASP's_error_percent": {"HSE06": 1, "r²SCAN": -5, "PBEsol": 2}}, "with pure p spin": {"all_electron_a_in_HSE06_MHz": -145, "VASP's_error_percent": {"HSE06": 3, "r²SCAN": -15, "PBEsol": 8}}, "VASP's_error_in_b_in_HSE06_percent": -1}}}, "about_the_shells": "No symmetry was imposed on the runs. The approximate point group has those of the crystal's operations that keep the nearby atoms within 0.07 Å (0.2 Å in a flexible network, if its bonds match), and the main spins and their couplings within 15%, in HSE06 or on a mesh if one was run. Spins and tensors are averaged over it, since the supercell and its k-point often have less symmetry than the defect. Where they split like nuclei by more than that, the group found is too low. A shell is the nuclei of one element that lie about as far from the defect's middle and whose principal values match within about 5% of the largest, by symmetry or by chance. Its values are their mean, and its place, neighbours and axis are those of one of them. Only the defect's own atoms, those with the most spin and the most strongly coupled are given, and none that lies nearly as close to the defect's image in the next cell. The values are for one frozen structure, whose spin can be gathered on fewer atoms than ESR finds. A real centre that hops or tunnels between like distortions shows their average, and one on another of the host's sites may differ.", "approximate_point_group": "C1", "shells": [{"nucleus": "⁷³Ge", "count": 1, "role": "the defect's own and the one with the most spin in HSE06", "place_Å": "-0.31 1.10 0.86", "neighbours": "4 O at 1.79 to 1.92 Å", "spin_on_each_atom": {"HSE06": 0.408, "DD-PBE0": 0.424, "r²SCAN": 0.398, "PBEsol": 0.366}, "spin_in_its_sphere_in_HSE06": {"s": 0.17, "p": 0.086, "d": 0.015}, "isotropic_a_MHz": {"HSE06": -626, "DD-PBE0": -642, "r²SCAN": -615, "PBEsol": -586}, "axial_b_MHz": {"HSE06": -11.7, "DD-PBE0": -13.0, "r²SCAN": -11.2, "PBEsol": -9.22}, "principal_values_in_HSE06_MHz": [-650, -617, -613], "axis_of_b_in_HSE06": "0.78 -0.52 -0.34", "quadrupole_coupling_eQVzz/h_MHz": {"HSE06": -31.8, "DD-PBE0": -34.2, "r²SCAN": -31.0, "PBEsol": -27.0}, "η_in_HSE06": 0.98}, {"nucleus": "⁷³Ge", "count": 1, "role": "the defect's own", "place_Å": "0.31 -1.10 -0.86", "from_the_nearest_atom_with_the_most_spin_Å": 2.87, "neighbours": "4 O at 1.72 to 1.75 Å", "spin_on_each_atom": {"HSE06": 0.023, "DD-PBE0": 0.02, "r²SCAN": 0.022, "PBEsol": 0.029}, "spin_in_its_sphere_in_HSE06": {"s": -0.001, "p": -0.006, "d": 0.001}, "isotropic_a_MHz": {"HSE06": 2.24, "DD-PBE0": 8.84, "r²SCAN": -2.49, "PBEsol": -11.4}, "axial_b_MHz": {"HSE06": 0.36, "DD-PBE0": 0.48, "r²SCAN": 0.4, "PBEsol": 0.23}, "principal_values_in_HSE06_MHz": [2.97, 2.18, 1.58], "quadrupole_coupling_eQVzz/h_MHz": {"HSE06": 40.4, "DD-PBE0": 42.5, "r²SCAN": 37.9, "PBEsol": 36.6}, "η_in_HSE06": 0.33}, {"nucleus": "¹⁷O", "count": 1, "place_Å": "-1.00 -0.05 -0.51", "from_the_nearest_atom_with_the_most_spin_Å": 1.92, "neighbours": "2 Ge at 1.72 to 1.92 Å", "spin_on_each_atom": {"HSE06": 0.252, "DD-PBE0": 0.253, "r²SCAN": 0.254, "PBEsol": 0.248}, "spin_in_its_sphere_in_HSE06": {"s": 0.016, "p": 0.206}, "isotropic_a_MHz": {"HSE06": -133, "DD-PBE0": -141, "r²SCAN": -143, "PBEsol": -125}, "core's_part_of_a_in_HSE06_MHz": 34.9, "axial_b_MHz": {"HSE06": -43.0, "DD-PBE0": -43.8, "r²SCAN": -43.2, "PBEsol": -40.1}, "principal_values_in_HSE06_MHz": [-219, -90.9, -90.0], "axis_of_b_in_HSE06": "0.78 0.33 0.54", "quadrupole_coupling_eQVzz/h_MHz": {"HSE06": 6.04, "DD-PBE0": 6.07, "r²SCAN": 5.86, "PBEsol": 5.88}, "η_in_HSE06": 0.95}, {"nucleus": "¹⁷O", "count": 1, "place_Å": "1.02 1.83 1.92", "from_the_nearest_atom_with_the_most_spin_Å": 1.85, "neighbours": "1 Si at 1.59 Å and 1 Ge at 1.85 Å", "spin_on_each_atom": {"HSE06": 0.158, "DD-PBE0": 0.158, "r²SCAN": 0.16, "PBEsol": 0.157}, "spin_in_its_sphere_in_HSE06": {"s": 0.015, "p": 0.12}, "isotropic_a_MHz": {"HSE06": -131, "DD-PBE0": -137, "r²SCAN": -137, "PBEsol": -123}, "core's_part_of_a_in_HSE06_MHz": 19.1, "axial_b_MHz": {"HSE06": -25.1, "DD-PBE0": -25.4, "r²SCAN": -25.7, "PBEsol": -23.9}, "principal_values_in_HSE06_MHz": [-181, -106, -106], "axis_of_b_in_HSE06": "0.33 0.65 0.68", "quadrupole_coupling_eQVzz/h_MHz": {"HSE06": -4.64, "DD-PBE0": -4.69, "r²SCAN": -4.45, "PBEsol": -4.53}, "η_in_HSE06": 0.73}, {"nucleus": "¹⁷O", "count": 1, "place_Å": "-1.44 0.62 2.18", "from_the_nearest_atom_with_the_most_spin_Å": 1.8, "neighbours": "1 Si at 1.58 Å and 1 Ge at 1.80 Å", "spin_on_each_atom": {"HSE06": 0.022, "DD-PBE0": 0.02, "r²SCAN": 0.021, "PBEsol": 0.025}, "spin_in_its_sphere_in_HSE06": {"s": 0.005, "p": 0.012}, "isotropic_a_MHz": {"HSE06": -49.9, "DD-PBE0": -46.7, "r²SCAN": -50.8, "PBEsol": -56.3}, "core's_part_of_a_in_HSE06_MHz": 1.08, "axial_b_MHz": {"HSE06": -3.02, "DD-PBE0": -2.91, "r²SCAN": -3.05, "PBEsol": -3.17}, "principal_values_in_HSE06_MHz": [-56.0, -46.9, -46.9], "axis_of_b_in_HSE06": "0.72 -0.10 -0.68", "quadrupole_coupling_eQVzz/h_MHz": {"HSE06": -6.07, "DD-PBE0": -6.13, "r²SCAN": -5.83, "PBEsol": -5.85}, "η_in_HSE06": 0.32}, {"nucleus": "¹⁷O", "count": 1, "place_Å": "1.40 -1.69 0.38", "from_the_nearest_atom_with_the_most_spin_Å": 3.31, "neighbours": "1 Si at 1.60 Å and 1 Ge at 1.75 Å", "spin_on_each_atom": {"HSE06": 0.034, "DD-PBE0": 0.034, "r²SCAN": 0.034, "PBEsol": 0.035}, "spin_in_its_sphere_in_HSE06": {"s": 0.004, "p": 0.007}, "isotropic_a_MHz": {"HSE06": -41.5, "DD-PBE0": -38.8, "r²SCAN": -45.8, "PBEsol": -48.9}, "core's_part_of_a_in_HSE06_MHz": 0.41, "axial_b_MHz": {"HSE06": -2.03, "DD-PBE0": -2.07, "r²SCAN": -2.25, "PBEsol": -2.01}, "principal_values_in_HSE06_MHz": [-45.5, -39.6, -39.2], "axis_of_b_in_HSE06": "-0.46 0.89 0.07", "quadrupole_coupling_eQVzz/h_MHz": {"HSE06": -6.64, "DD-PBE0": -6.72, "r²SCAN": -6.37, "PBEsol": -6.39}, "η_in_HSE06": 0.26}, {"nucleus": "¹⁷O", "count": 1, "place_Å": "-1.04 2.65 0.33", "from_the_nearest_atom_with_the_most_spin_Å": 1.79, "neighbours": "1 Si at 1.59 Å and 1 Ge at 1.79 Å", "spin_on_each_atom": {"HSE06": 0.025, "DD-PBE0": 0.023, "r²SCAN": 0.025, "PBEsol": 0.028}, "spin_in_its_sphere_in_HSE06": {"s": 0.004, "p": 0.017}, "isotropic_a_MHz": {"HSE06": -31.8, "DD-PBE0": -29.6, "r²SCAN": -32.7, "PBEsol": -36.1}, "core's_part_of_a_in_HSE06_MHz": 2.4, "axial_b_MHz": {"HSE06": -4.12, "DD-PBE0": -3.95, "r²SCAN": -4.17, "PBEsol": -4.32}, "principal_values_in_HSE06_MHz": [-40.0, -27.8, -27.5], "axis_of_b_in_HSE06": "-0.64 0.76 0.13", "quadrupole_coupling_eQVzz/h_MHz": {"HSE06": -5.74, "DD-PBE0": -5.81, "r²SCAN": -5.48, "PBEsol": -5.53}, "η_in_HSE06": 0.3}, {"nucleus": "²⁹Si", "count": 1, "place_Å": "-2.91 0.87 2.72", "from_the_nearest_atom_with_the_most_spin_Å": 3.2, "neighbours": "4 O at 1.58 to 1.63 Å", "spin_on_each_atom": {"HSE06": 0.004, "DD-PBE0": 0.004, "r²SCAN": 0.004, "PBEsol": 0.005}, "spin_in_its_sphere_in_HSE06": {"s": 0.002, "p": 0.002}, "isotropic_a_MHz": {"HSE06": -20.3, "DD-PBE0": -17.9, "r²SCAN": -21.0, "PBEsol": -25.0}, "axial_b_MHz": {"HSE06": -1.04, "DD-PBE0": -1.01, "r²SCAN": -1.02, "PBEsol": -1.06}, "principal_values_in_HSE06_MHz": [-22.4, -19.3, -19.2], "axis_of_b_in_HSE06": "0.96 -0.13 -0.26"}], "agreement_between_methods": {"about": "Each is against HSE06. The overlap is 1 − Σ|s − s′|/Σ(|s| + |s′|) over all atoms, and is 1 where their spins are the same. The counts and the mean are over the shells above that have a principal value of 5 MHz or more in HSE06, and the mean is of the changes' sizes, in the principal value whose axis lies nearest to that of HSE06's largest.", "DD-PBE0": {"overlap_of_the_atoms'_spins": 0.98, "shells_with_the_same_sign_of_a": "7 of 7", "same_strongest_shell": true, "mean_change_in_the_largest_principal_value_percent": 6}, "r²SCAN": {"overlap_of_the_atoms'_spins": 0.99, "shells_with_the_same_sign_of_a": "7 of 7", "same_strongest_shell": true, "mean_change_in_the_largest_principal_value_percent": 4}, "PBEsol": {"overlap_of_the_atoms'_spins": 0.95, "shells_with_the_same_sign_of_a": "7 of 7", "same_strongest_shell": true, "mean_change_in_the_largest_principal_value_percent": 11}}, "host_crystal": {"space_group": "P3_221", "primitive_cell_Å": ["4.9192 0.0000 0.0000", "-2.4596 4.2602 0.0000", "0.0000 0.0000 5.4160"], "supercell_matrix": [[-2, 1, 0], [-2, -3, 0], [2, 1, 2]], "nearest_image_Å": 13}, "run_times": ["a rough start in PBEsol or PBEsol+U, an HSE06 relaxation, and the couplings in HSE06 and then in the three other methods, in VASP (144 atoms): 4,510 s on 16 vCPUs (AMD EPYC)."]}